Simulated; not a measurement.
{"formula": "NaGaNpO5", "space_group": "C2/c", "property": "band gap", "method": {"name": "HSE06, without phonons or spin–orbit coupling", "program": "dft", "known_error": "We have no test on such magnets, and in our tests on four magnetic dioxides of actinides HSE06 missed the measured gap by 0.3 eV on average."}, "notes": ["Whether the gap is direct is judged in the zone of the magnetic cell, which is twice as large as the crystal's primitive cell and folds its bands.", "Spin–orbit coupling, which is left out, splits a partly filled f shell, and may change this gap markedly.", "The remaining notes are on the crystal's structure and ground state.", "A partly filled 5f shell has several states in r²SCAN, and a calculation can end in one that is up to 0.1 eV per atom above the lowest, with another gap and another ranking of the magnetic orders.", "The ground state's moments on neptunium are the spins alone, without the orbital moments that spin–orbit coupling brings. The real moments on neptunium, and their order, may be quite different, or they may vanish.", "r²SCAN puts the filled 5f levels of neptunium too high and the empty ones too low, so the real gap may be much wider than r²SCAN's, as it was by 1.5 to 2 eV in our tests of three dioxides.", "r²SCAN can choose the wrong magnetic order, or give one to a crystal that really has none."], "caution": "The crystal's structure or ground state is in some doubt; see the notes after the results.", "structure": {"cell": {"a": 6.934, "b": 9.291, "c": 7.82, "beta": 114.96}, "sites": [["Na", "4e", 0, 0.3347, 0.25], ["Ga", "4e", 0, 0.6889, 0.25], ["Np", "4a", 0, 0, 0], ["O", "4e", 0, 0.0807, 0.25], ["O", "8f", 0.1122, 0.1969, 0.6229], ["O", "8f", 0.1939, 0.4361, 0.9168]], "relaxed_in": "r²SCAN", "starting_structure": "a calculated one from the Alexandria database"}, "values": {"band_gap_eV": 3.66, "gap_type": "direct", "least_direct_gap_eV": 3.66, "band_gap_with_spin_orbit_eV": null}, "ground_state": {"method": "r²SCAN", "program": "dft", "energy_above_hull_meV_per_atom": 67, "band_gap_eV": 1.91, "band_gap_with_spin_orbit_eV": 1.63, "magnetic_order": "antiferromagnetic"}, "notes_on_the_results": {"notes": ["HSE06 with spin–orbit coupling isn't set up here for magnets. The change that the coupling makes in r²SCAN would leave a gap of 3.38 eV, but what it does to this partly filled shell there needn't hold in HSE06.", "The remaining notes are on the crystal's structure and ground state.", "The ground state's band edges weren't searched for again with spin–orbit coupling, so its gap with that may be too wide."]}, "run_times": {"this_property": ["HSE06 single point with band energies, 2 runs (32 atoms, 20 k-points, bands at 7 k-points, spin-polarised): 9.3 to 23 min each on 16 vCPUs.", "PBEsol+U single point, 2 runs (32 atoms, 6 k-points, spin-polarised): 25 to 43 s each on 4 vCPUs (Intel Xeon).", "PBEsol+U search for the lowest filling of the orbitals (32 atoms, 6 k-points, spin-polarised, light settings): 46 s on 4 vCPUs (Intel Xeon).", "Together these used 8.8 vCPU-hours."]}}